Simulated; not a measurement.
{"formula": "Ga3AlO6", "space_group": "P-1", "property": "point defect", "of": {"defect": "Si on Al's site"}, "method": {"name": "r²SCAN supercell at one k-point, searched from several starting structures in PBEsol, corrected for its size, and set against HSE06's band edges", "program": "VASP 6.6.1, with our DFT code for the band edges and the permittivity, and pydefect 0.10.1 for the correction", "known_error": "Twenty donors' levels were 0.15 eV from measured ones on average, but the seven deeper than 0.1 eV were 0.4 off and the worst 1.4; formation energies were 0.5 eV off for Schottky and Frenkel pairs, nearly all in halides, and a like calculation of neutral oxygen vacancies was 0.8 eV off."}, "notes": ["Charges from +1 to −1 were calculated, in a supercell of 100 atoms whose images lie 10.4 Å apart. There, at one mean-value k-point, away from Γ, VASP relaxed nine defect structures with PBEsol, and then, with r²SCAN, the best at each charge that the defect held. A relaxation stops, often at its first step in the second functional, once it is predicted to gain under 4 meV more in the first or 8 meV in the second, and that gain is counted. One that runs out of steps may have up to 50 meV left. The size correction (after Kumagai and Oba) uses a static permittivity of 9.2 to 11.9 by axis.", "The remaining notes are on the crystal's structure and ground state.", "The gap in r²SCAN is typically 20 to 30% too narrow, by our tests."], "caution": "Some of these results are doubtful; see the notes after them.", "values": {"host_band_gap_eV": 4.63, "stable_charges": [1, 0], "transition_levels": [{"charges": "+1/0", "above_valence_band_eV": 4.59, "below_conduction_band_eV": 0.04, "kind": "shallow donor"}], "formation_energy_with_fermi_level_at_valence_band_top_eV": {"+1": -2.27, "0": 2.32}, "formation_energy_with_fermi_level_in_mid_gap_eV": 0.04, "growth_for_these_energies": {"favours_the_defect": "most", "chemical_potentials_from_elements_at_0_K_eV": {"Si": -2.4, "Al": -3.23}, "in_equilibrium_with": ["solid Ga₂O₃ from the Materials Project", "solid GaO from our own calculations", "solid Al₂SiO₅ from the Materials Project"]}}, "structure": {"cell": {"a": 6.001, "b": 6.244, "c": 6.498, "alpha": 71.31, "beta": 62.51, "gamma": 76.06}, "sites": [["Ga", "2i", 0.0764, 0.3186, 0.1892], ["Ga", "2i", 0.1054, 0.1787, 0.7049], ["Ga", "2i", 0.401, 0.8149, 0.2957], ["Al", "2i", 0.4206, 0.6808, 0.8207], ["O", "2i", 0.0618, 0.6551, 0.0613], ["O", "2i", 0.1294, 0.9929, 0.248], ["O", "2i", 0.2335, 0.3286, 0.3884], ["O", "2i", 0.2851, 0.6709, 0.6145], ["O", "2i", 0.3706, 0.998, 0.7633], ["O", "2i", 0.4497, 0.352, 0.9365]], "relaxed_in": "r²SCAN", "starting_structure": "an ordered model of a disordered alloy, made by putting other elements into a structure from the Materials Project or the Crystallography Open Database and relaxing it with the learned potential PET-OMat"}, "ground_state": {"method": "r²SCAN", "program": "our DFT code", "energy_above_hull_meV_per_atom": 3, "magnetic_order": "none"}, "notes_on_the_results": {"notes": ["Aligned by the mean electrostatic potential, HSE06's valence-band top lies 0.87 eV below r²SCAN's, and its conduction-band bottom 0.30 eV above r²SCAN's, whose gap is 3.46 eV with the supercell's settings. Unless it is said below, a deep level stays put while those edges move, so its depth changes by that edge's shift.", "The level (+1/0) is shallow: no deeper state of its electron was found by a search that began in PBEsol, and a hydrogen-like model with a calculated band mass of 0.31 free-electron masses binds it by roughly 0.039 eV.", "At a charge of +1, it has 6 O at 1.77 to 1.90 Å, where Al had 6 O at 1.87 to 2.00 Å.", "These energies put the crystal 3 meV per atom above its competing phases of other formulas, which is within the functional's error, so it is taken as level with them, which narrows the chemical potentials' range or fixes them.", "At a charge of −1 the extra electrons spread widely from each of the search's usual starting structures that settled in PBEsol, whose conduction band lies too low. So four distorted starting structures were relaxed again at a k-point where that band lies 1.01 eV higher. The lowest structure that kept those electrons localised was relaxed in r²SCAN at the usual k-point, and kept them there too.", "With the Fermi level at the valence-band top, the formation energy is 7.91 eV at a charge of −1. By these runs that charge is never stable, and in a larger cell the defect may not keep it.", "O₂ is taken as no richer than at 1000 K and 1 bar, and all else is at 0 K. With the Fermi level less than 2.27 eV above the valence-band top its energy is below zero, so it would form until it had pushed the Fermi level back.", "Only the nearest neighbours are listed, so longer bonds may be left out. HSE06 often makes so wide a gap too narrow, by a few tenths of an eV or, in the widest, by over 2 eV, so levels may lie further from one edge or both than is given, and one just inside the true gap may be missed. The edges' error also passes into the formation energies of charged states, and of those with a shallow or localised carrier."]}, "run_times": {"this_property": ["Our DFT code, r²SCAN single point (20 atoms, 48 k-points): 13 s on 4 vCPUs (AMD EPYC).", "Our DFT code, HSE06 single point with band energies (20 atoms, 3×3×3 k-mesh, bands at 2 k-points): 47 s on 16 vCPUs (AMD EPYC).", "Our DFT code, r²SCAN single point with band energies (20 atoms, 100 k-points, bands at 4 k-points): 10 s on 16 vCPUs (AMD EPYC).", "Our DFT code, r²SCAN DFPT Γ-point phonons, permittivity and Born charges with their ground state (20 atoms, 48 k-points, further k-points of its own for the field's response): 53 s on 16 vCPUs (AMD EPYC).", "pydefect, finite-size charge corrections, 9 runs: 2 to 3 s each on 4 vCPUs, summing to 21 s.", "Its runs, timed or not, include those on the perfect crystal, and any on an element, but not those behind its hull of competing phases."]}}